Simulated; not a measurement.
{"formula": "Ag2HgSCl2", "space_group": "Cmc2_1", "property": "orbital make-up of the electronic states", "method": {"name": "r²SCAN+rVV10, with Löwdin's projections of the states", "program": "our DFT code", "known_error": "In our tests on 61 crystals, our DFT code and VASP agreed within 0.05 eV on a centre and 1 point on a share nine times in ten, but another choice of orbitals often changes a share by 10 to 60% of itself, and typically moves a centre by 0.1 eV, or by 0.3 for an early metal's d and 0.7 for a metal's p."}, "notes": ["Our DFT code projects the states on free atoms' orbitals, made orthogonal by Löwdin's method, and our own script averages over energy, so counts and shares are approximate.", "A shell's centre is the mean energy of the middle 80% of its filled states, over all its element's atoms, and its marks are the means around their 10% and 90% points. Its count includes its share of the bonds, so a formally empty shell has one too.", "Energies are from the valence-band top, and states are counted down to −12 eV, or −17 for Hg 5d, S 3p and Cl 3p. A shell may have gaps between its marks, so its centre is a mean and needn't be a level. Weight in a distant band can pull a mark far out, and the centre too.", "The shares of the highest filled and the lowest empty state are means over any states that are degenerate with them. Those within 0.3 eV can differ, since a flatter band nearby can outweigh that state.", "These states are calculated without spin–orbit coupling, which would split Hg 5d.", "The remaining notes are on the crystal's structure and ground state.", "r²SCAN+rVV10 puts Cu's and Ag's filled d levels too high, so such a compound's gap is typically 1 to 2 eV too narrow, and can close."], "caution": "Some of these results are doubtful; see the notes after them.", "values": {"filled_shells": {"Ag 4d": {"electrons_per_atom": 9.9, "centre_eV": -2.4, "lower_mark_eV": -4.0, "upper_mark_eV": -0.9}, "Hg 5d": {"electrons_per_atom": 9.9, "centre_eV": -6.78, "lower_mark_eV": -7.7, "upper_mark_eV": -5.5}, "S 3p": {"electrons_per_atom": 4.8, "centre_eV": -3.21, "lower_mark_eV": null, "upper_mark_eV": -0.7}, "Cl 3p": {"electrons_per_atom": 5.6, "centre_eV": -2.94, "lower_mark_eV": -4.5, "upper_mark_eV": -0.8}}, "shares_within_0.3_eV_of_the_valence_band_top_percent": {"Ag 4d": 42, "Cl 3p": 29, "S 3p": 23, "Hg 5d": 1, "the rest": 4}, "shares_within_0.3_eV_of_the_conduction_band_bottom_percent": {"S 3p": 19, "Hg 5d": 5, "Cl 3p": 4, "Ag 4d": 1, "the rest": 71}, "shares_of_the_highest_filled_state_percent": {"Ag 4d": 41, "Cl 3p": 32, "S 3p": 23, "Hg 5d": 1, "the rest": 3}, "shares_of_the_lowest_empty_state_percent": {"S 3p": 18, "Hg 5d": 6, "Cl 3p": 2, "Ag 4d": 1, "the rest": 73}}, "structure": {"cell": {"a": 14.518, "b": 6.122, "c": 6.322}, "sites": [["Ag", "8b", 0.1643, 0.1174, 0], ["Hg", "4a", 0, 0.4851, 0.3642], ["S", "4a", 0, 0.2092, 0.1002], ["Cl", "8b", 0.1699, 0.2981, 0.6083]], "relaxed_in": "r²SCAN+rVV10", "starting_structure": "a calculated one, made by putting other elements into a structure from the Materials Project or the Crystallography Open Database and relaxing it with the learned potential PET-OMat"}, "ground_state": {"method": "r²SCAN+rVV10", "program": "our DFT code", "energy_above_hull_meV_per_atom": 31, "magnetic_order": "none"}, "notes_on_the_results": {"notes": ["Part of S 3p lies far down, among the s bands, which pull its lower mark down to −6.6 eV, so that isn't given as a value.", "The rest of the states lies in shells that aren't named, such as most elements' outer s, or in no orbital, as between the atoms. At the conduction-band bottom it is so large that the named shells are a poor description. Most metals' empty p shells aren't projected on, so their neighbours' counts and shares take in part of that weight.", "The remaining notes are on the crystal's structure and ground state.", "The crystal's relaxation moved far from the starting structure."]}, "run_times": {"this_property": ["Our DFT code, r²SCAN+rVV10 single point with density of states (12 atoms, 100 k-points, 900-point k-mesh for the density of states): 46 s on 16 vCPUs (AMD EPYC)."]}}